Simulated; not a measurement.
{"formula": "MoCo2Rh", "space_group": "Amm2", "property": "plasma frequency and Fermi velocity", "method": {"name": "r²SCAN", "program": "The DFT code and BoltzTraP2 26.3.1", "known_error": "In our tests on 28 metals, its plasma frequencies missed the measured ones by 13% in the median and were mostly too high, most of all in the magnets Fe and FeSn, at 1.7 and 2.6 times the measured."}, "notes": ["BoltzTraP2 interpolated the bands from 1215 irreducible k-points. The sums over the Fermi surface are at 300 K, without spin–orbit coupling. The plasma frequency is Drude's, unscreened. All electrons are taken to have one mean free path λ, which isn't calculated. Correlations that make electrons heavier are left out.", "These are the figures of the magnetic order that is given, and can change much with that order.", "The remaining notes are on the crystal's structure and ground state.", "r²SCAN puts the magnetic metals Cr, Fe and Co too low in energy beside many of their compounds, so one that has been made can seem unstable, most of all where that element is among its competing phases.", "r²SCAN can give a metal moments that are too large, or that the real one lacks, and can choose the wrong order."], "values": {"plasma_frequency_eV": 2.7, "rms_fermi_velocity_1e5_m_per_s": 2.38, "resistivity_times_mean_free_path_1e-16_ohm_m2": 19.4, "lowest_plasma_frequency_eV": 2.3, "highest_plasma_frequency_eV": 3.28, "resistivity_times_mean_free_path_along_best_axis_1e-16_ohm_m2": 13.0, "resistivity_times_mean_free_path_along_worst_axis_1e-16_ohm_m2": 27.3}, "structure": {"cell": {"a": 4.219, "b": 5.257, "c": 9.071}, "sites": [["Mo", "2a", 0, 0, 0], ["Mo", "2b", 0.5, 0, 0.3422], ["Co", "2a", 0, 0, 0.5082], ["Co", "2b", 0.5, 0, 0.838], ["Co", "4d", 0, 0.2469, 0.7603], ["Rh", "4e", 0.5, 0.2454, 0.5931]], "relaxed_in": "r²SCAN", "starting_structure": "a calculated one from the Open Quantum Materials Database"}, "ground_state": {"method": "r²SCAN", "program": "dft", "energy_above_hull_meV_per_atom": 94, "magnetic_order": "antiferromagnetic"}, "notes_on_the_results": {"notes": ["The plasma frequency is 3.28 eV along b, 2.43 along c and 2.30 along a, with a root mean square of 2.70. On their own k-mesh, these sums have 0.62 states per eV and atom at the Fermi level.", "The resistivity times λ is 13.0 × 10⁻¹⁶ Ω m² along b, 23.9 along a and 27.3 along c, with a harmonic mean of 19.4."]}, "run_times": {"this_property": ["r²SCAN single point with band energies, 11 runs (16 atoms, 432 k-points, spin-polarised): from 72 s (bands at 80 k-points) to 3.4 min (bands at 320 k-points) on 16 vCPUs (Intel Xeon), summing to 23 min.", "BoltzTraP2, band interpolation and Boltzmann transport, 4 runs (16 atoms, 22 bands): from 4 s (80 irreducible k-points) to 10 s (1,215 irreducible k-points) on 4 vCPUs (Intel Xeon), summing to 24 s.", "Together these used 6.2 vCPU-hours."]}}